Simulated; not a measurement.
{"formula": "Cu2HgSnTe2S2", "space_group": "C2", "property": "electronic permittivity and Born charges", "method": {"name": "HSE06 perturbation theory, with the ions held, on the structure from r²SCAN+rVV10", "program": "dft", "known_error": "In our tests of HSE06 on 19 crystals without moments, the electronic permittivity was typically 2% from the measured one, and at worst 35% too low."}, "notes": ["HSE06, or a U, can also open a gap in a crystal that is really a metal, and an insulator's response then doesn't apply to it.", "The structure's stability wasn't tested in HSE06.", "The remaining notes are on the crystal's structure and ground state.", "The ground state's two gaps alone don't show whether spin–orbit coupling has inverted the bands.", "r²SCAN+rVV10 puts Cu's and Ag's filled d levels too high, so such a compound's gap is typically 0.6 to 1.1 eV too narrow, and can close."], "caution": "Some of these results are doubtful; see the notes after them.", "structure": {"cell": {"a": 12.928, "b": 5.87, "c": 5.886, "beta": 116}, "sites": [["Cu", "4c", 0.2498, 0, 0.3033], ["Hg", "2a", 0, 0.4863, 0], ["Sn", "2b", 0, 0.0386, 0.5], ["Te", "4c", 0.1473, 0.763, 0.8891], ["S", "4c", 0.1383, 0.251, 0.3928]], "relaxed_in": "r²SCAN+rVV10", "starting_structure": "a calculated one from the Open Quantum Materials Database"}, "values": {"electronic_permittivity": null, "refractive_index": null, "principal_refractive_indices": null, "birefringence": null, "reflectance_below_the_gap": null, "electronic_polarisability_Å3_per_formula_unit": null, "electronic_permittivity_tensor": null, "born_charges_e": null}, "ground_state": {"method": "r²SCAN+rVV10", "program": "dft", "energy_above_hull_meV_per_atom": 53, "magnetic_order": "none"}, "notes_on_the_results": {"notes": ["The numbers that follow are only as calculated, and are too unsure to count as results. The response to a field didn't converge with the k-points of our usual mesh, and no finer one was run.", "Electronic permittivity ε∞, with the ions held: 9.58 along b, and from 9.59 to 10.25 in the plane of a and c, with a mean of 9.81. Well below the gap and above the vibrations, the mean gives a refractive index of 3.132, and the birefringence is 0.106.", "Born charges in e, as means over directions: Cu +0.93 (principal values +0.72, +1.03 and +1.05), Hg +2.88, Sn +3.01, Te −1.48 (principal values −2.30, −1.38 and −0.78), S −2.39 (principal values −3.42, −2.28 and −1.48).", "The crystal has no gap in r²SCAN+rVV10, and a separate run found one of 0.56 eV in HSE06. Band gap in HSE06, with spin–orbit coupling: 0.47 eV, against 0.56 eV without it.", "Where the gap without exact exchange is narrow or closed, as it is here, HSE06's electronic permittivity can be far off."]}, "run_times": {"this_property": ["HSE06 single point (8 atoms, 48 k-points): 24 s on 16 vCPUs (AMD EPYC).", "HSE06 DFPT permittivity and Born charges with their ground state (8 atoms, 48 k-points): 2.3 h on 16 vCPUs (AMD EPYC).", "Together these used 38 vCPU-hours."]}}